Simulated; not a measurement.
{"formula": "LiSc2SbO6", "space_group": "R3", "property": "Bader charges", "method": {"name": "r²SCAN, with Bader's analysis of the density", "program": "our DFT code", "known_error": "In our tests on over 100 crystals, our DFT code's and VASP's mean charges of an element differed by 0.01 e in the median, and by about 0.3 e at most, in perchlorates, where our DFT code's match a calculation with all the electrons."}, "notes": ["A Bader charge is not an oxidation state: in a salt it's usually smaller, and in an alloy it also counts how the atoms share the space.", "Our own script averages the atoms' charges, and gives any maximum of the density on a bond between two like atoms of a non-metal or metalloid to those atoms.", "The values leave out spin–orbit coupling.", "The remaining notes are on the crystal's structure and ground state.", "The gap in r²SCAN is typically 20 to 30% too narrow, by our tests."], "structure": {"cell": {"a": 5.279, "c": 14.368}, "sites": [["Li", "3a", 0, 0, 0], ["Sc", "3a", 0, 0, 0.2277], ["Sc", "3a", 0, 0, 0.7328], ["Sb", "3a", 0, 0, 0.5299], ["O", "9b", 0.0024, 0.3533, 0.7974], ["O", "9b", 0.0493, 0.6766, 0.289]], "relaxed_in": "r²SCAN", "starting_structure": "a calculated one from the Alexandria database"}, "values": {"mean_charges_e": {"Li": 0.91, "Sc": 2.13, "Sb": 3.01, "O": -1.36}, "mean_basin_volumes_Å3": {"Li": 3.4, "Sc": 8.6, "Sb": 9.0, "O": 14.3}}, "ground_state": {"method": "r²SCAN", "program": "our DFT code", "energy_above_hull_meV_per_atom": 42, "magnetic_order": "none"}, "run_times": {"this_property": ["Our DFT code, r²SCAN single point with Bader charges (10 atoms, 7×7×7 k-mesh): 18 s on 4 vCPUs (Intel Xeon)."]}}